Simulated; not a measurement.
{"formula": "Y4Ni3MnO12", "space_group": "P-1", "property": "refractive index and optical absorption", "method": {"name": "r²SCAN+U by independent particles, moved to HSE06's gap, without excitons, local fields, phonons or spin–orbit coupling", "program": "dft", "known_error": "We have no test on magnets, and in our tests on 54 other crystals with direct gaps over 1.2 eV, it missed the refractive index measured below the gap by 3% on average."}, "notes": ["The onsets share the error of HSE06's gap. In our tests on 44 magnetic insulators of 3d metals, HSE06 missed the measured gap, mostly an edge of absorption, by 0.7 eV on average, and was usually too wide.", "Coordinates of k are in the reciprocal axes of the conventional cell.", "The remaining notes are on the crystal's structure and ground state.", "In our tests on oxides, the gap in r²SCAN with a U missed measured ones by 0.5 eV on average, and was about as often too wide as too narrow.", "r²SCAN+U can choose the wrong magnetic order, or give one to a crystal that really has none."], "caution": "Some of these results are doubtful; see the notes after them.", "values": {"refractive_index_at_long_wavelengths": 2.72, "electronic_permittivity": 7.38, "refractive_index_at_589_nm": 2.43, "refractive_index_at_589_nm_by_polarisation": {"at 40° from b": 1.55, "along c": 2.52, "at 41° from a": 3.04}, "birefringence_at_long_wavelengths": 0.158, "birefringence_at_589_nm": 1.487, "abbe_number": null, "onset_of_direct_absorption_at_1_per_μm_eV": 1.54, "onset_above_band_gap_eV": 0.07, "onset_of_direct_absorption_at_10_per_μm_eV": 1.68, "direct_absorption_at_589_nm_per_μm": 32, "efficiency_of_an_ideal_solar_cell_0.5_μm_thick_by_direct_absorption_percent": 29.6}, "structure": {"cell": {"a": 5.206, "b": 5.526, "c": 7.458, "alpha": 89.68, "beta": 89.76, "gamma": 89.92}, "sites": [["Y", "2i", 0.0171, 0.573, 0.2484], ["Y", "2i", 0.4797, 0.07, 0.247], ["Ni", "1a", 0, 0, 0], ["Ni", "1b", 0, 0, 0.5], ["Ni", "1e", 0.5, 0.5, 0], ["Mn", "1h", 0.5, 0.5, 0.5], ["O", "2i", 0.1041, 0.0322, 0.7577], ["O", "2i", 0.1857, 0.2929, 0.0534], ["O", "2i", 0.2019, 0.3126, 0.45], ["O", "2i", 0.2973, 0.8096, 0.0505], ["O", "2i", 0.3164, 0.7924, 0.4453], ["O", "2i", 0.3986, 0.5328, 0.7432]], "relaxed_in": "r²SCAN+U (U = 2.4 eV on Ni and 1.7 eV on Mn)", "starting_structure": "a guess, made by putting other elements into another crystal's structure, and relaxing or resizing it with learned potentials"}, "ground_state": {"method": "r²SCAN+U", "program": "dft", "energy_above_hull_meV_per_atom": 0, "magnetic_order": "ferromagnetic"}, "notes_on_the_results": {"notes": ["Every transition is moved up by 0.86 eV, which makes the least direct gap 1.53 eV, as in HSE06. The band gap in HSE06 is 1.47 eV, and without phonons nothing is absorbed between the two.", "The transition across r²SCAN+U's least direct gap, at the zone-boundary point k = (0, 0.5, 0.5), is weak: its Kane energy 2|p|²/m is 0.82 eV, as a mean over polarisations. That is summed over the 2 transitions within about 0.03 eV of the lowest. The first transition at that point whose mean Kane energy is 1 eV or more lies 1.64 eV higher.", "Some polarisation reaches 1 per μm at 1.53 eV, and at 1.67 eV all of them do, a spread of 0.14 eV. The first polarisation lies at 40° from b and the last at 34° from a, 80° apart.", "Up to 9 eV, the mean ε₂, smoothed, has peaks of 9.7 at 1.9 eV and 5.1 at 3.7 eV.", "Light of 589 nm lies above the direct gap, so the index there is the real part of a complex one, which we haven't tested and which can change fast with the wavelength. The mean index doesn't rise from 656 nm to 486, where it is 3.12 and 1.85, so it has no Abbe number.", "Sunlight (AM1.5G) offers 30.1 mA/cm² above the band gap of 1.47 eV, of which a film 500 nm thick on a mirror, with no reflection at its front, absorbs 27.5 by direct transitions. With only the radiative loss of a perfect absorber with that gap, a film's efficiency would be 29.6%. That is as uncertain as the absorption near the edge.", "The shift exceeds the gap that it corrects, so the strength of the absorption near the edge is uncertain. Where that absorption is strong, the index is uncertain too, even at long wavelengths. In a magnet one shift for all transitions is crude, and those within an ion's own shell, which colour many such crystals, are missing.", "The remaining notes are on the crystal's structure and ground state.", "The gap depends on the magnetic order: on the k-points of the final runs in r²SCAN+U, an order with opposed spins at +11.2 meV per Ni or Mn atom has a gap about 0.3 eV wider than the given order's."]}, "run_times": {"this_property": ["HSE06 single point with band energies (20 atoms, 32 k-points, bands at 4 k-points, spin-polarised): 82 s on 16 vCPUs (AMD EPYC).", "r²SCAN+U single point with independent-particle optics, 2 runs (20 atoms, 192 k-points, spin-polarised): 1.9 min (1 k-point for the optics, 65 empty bands) and 34 min (91 empty bands) on 16 vCPUs (AMD EPYC).", "Together these used 10 vCPU-hours."]}}